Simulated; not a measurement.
{"material": "W(110) on Zr-ended SrZrO₃(101) (orthorhombic perovskite structure)", "family": "metal films on oxides and halides", "design": {"metal": "W(110)", "substrate": "SrZrO3(101):Zr"}, "interface": "W(110) on Zr-ended SrZrO₃(101) (orthorhombic perovskite structure)", "metal_structure": "bcc", "model": "A clean film on a clean face, at 0 K. It is strained to a common cell with at least six of its atoms to a layer, and never to a smaller one or a multiple of that, even where the two lattices match, so it usually meets the face at many different sites. The work of adhesion is the work to part them, or twice the metal's surface energy if that is less. The contact angle follows from it by the Young–Dupré equation.", "method": "r²SCAN+rVV10 with PAW at 450 eV, in the DFT code. The learned potential PET-MAD searched for the face's reconstruction and the film's placing, and DFT relaxed the lowest that it found, with the ceramic's lower half held and the film's outer layers rigid. There is no dipole correction. Each material's crystal and surface energy, and an insulator's band edges, were calculated once beforehand, and aren't among this design's timed runs.", "check_against_measurements": {"summary": "The work of adhesion was compared with published wetting, mostly read at second hand (Harding 1970, Ogino 1973, Li 1992, Gladkikh 2015, and others). Nearly all is of liquid drops, whose works were divided by 0.78, the median ratio of the liquids' measured tensions to the calculated surface energies. On 46 pairs, changes were 0.73 J/m² off, against 0.84 for predicting none, but changes of substrate alone were no better than predicting none, and Fe, Co and Ni on silica came out about 1 J/m² too low. So the least change is supported only for a change of metal. A single contact angle, fitted to all pairs, does better, at 0.60. Pairs that reacted in the laboratory were left out, though some are allowed here, such as Ti on MgO. The angle was not scored, and the height and the barrier are unchecked. Three pairs that were found later, on Y₂O₃ and BaTiO₃, were missed by 0.4 to 0.6 J/m², and leave those figures nearly as they are. Only 16 of the listed crystals were compared, so the rest are unchecked, as are films of Sb, Bi and compounds.", "properties": {"work of adhesion": {"bar": "missed, with an error in a change of 0.73 J/m² where at most 0.45 was allowed, and 73% of signs right where 80% were needed", "least_change_taken_as_resolved": "0.8 J/m²"}}, "failed": {"a work of adhesion's change between two substrates": "an error in a change of 0.68 J/m², against a bar of 0.45 and 0.60 for predicting no change"}}, "known_limit": "The work to part is the strained film's, while the metal's surface energy is the unstrained one. The contact angle, the cap on the work of adhesion and any interface energy therefore mix the two, and may be biased where the strain changes the film's area by over 5%, as it does in this cell. The size of that bias wasn't calculated.", "warnings": ["This face's ending names its highest atoms, or an ionic crystal's highest cation, which needn't make up its whole outer plane."], "work_of_adhesion_J_per_m2": 1.94, "work_to_part_J_per_m2": 1.94, "work_to_part_before_sides_relax_J_per_m2": 3.18, "work_to_part_by_PET_MAD_J_per_m2": 1.35, "given_back_as_sides_relax_J_per_m2": {"film": 0.3, "ceramic": 0.93}, "contact_angle_degrees": 120, "metal_surface_energy_J_per_m2": 3.91, "ceramic_surface_energy_mean_of_both_faces_J_per_m2": 1.44, "first_layer_above_highest_ceramic_atom_angstrom": 1.75, "first_layer_to_nearest_ceramic_atom": {"W–Sr": {"least_angstrom": 4.45, "mean_angstrom": 4.79, "film_atoms": 9, "film_atoms_near_the_least": 5, "near_means_within_angstrom": 0.35}, "W–O": {"least_angstrom": 2.03, "mean_angstrom": 2.58, "film_atoms": 9, "film_atoms_near_the_least": 6, "near_means_within_angstrom": 0.35}, "W–Zr": {"least_angstrom": 2.75, "mean_angstrom": 3.09, "film_atoms": 9, "film_atoms_near_the_least": 6, "near_means_within_angstrom": 0.35}}, "in_the_top_angstrom_of_a_cell_of_the_bare_face": "8 O and 4 Zr", "area_angstrom2": 67.2, "film_principal_strains": [0.0573, -0.0013], "angle_as_laid_between_film_shortest_in_plane_bond_and_face_shortest_repeat_degrees": 0.0, "k_mesh": [3, 3, 1], "electron_barrier_with_HSE06_edges_eV": 1.59, "ceramic_HSE06_gap_on_its_mesh_eV": 5.34, "barrier_range_over_the_middle_atoms_eV": 0.71, "barrier_definition": "The bulk's HSE06 conduction edge, lined up on the electrostatic potential at the slab's middle atoms, less the slab's r²SCAN+rVV10 Fermi level. The range is the span of those atoms' line-ups. That span is between single sites of a thin, relaxed slab, and isn't the mean's error. In 173 test designs the innermost atoms alone moved the mean by at most about 0.25 eV.", "bulk_HSE06_and_r2SCAN_edges_seconds_on_16_CPUs": 61, "crystals": ["SrZrO₃ is indexed in Pnma, with a = 5.824 Å, b = 8.187 Å, c = 5.776 Å, as DFT relaxed it. It started from the Crystallography Open Database's entry 1528398, which PET-MAD relaxed first."], "structure_relaxed_by_PET_MAD": {"cell_angstrom": [[0.0, 8.187, 0.0], [-8.203, 0.0, 0.0], [0.0, 0.0, 26.292]], "elements": ["Sr", "Sr", "O", "O", "O", "O", "Sr", "Sr", "O", "O", "O", "O", "Zr", "Zr", "Zr", "Zr", "O", "O", "O", "O", "Sr", "Sr", "O", "O", "O", "O", "Sr", "Sr", "O", "O", "O", "O", "Zr", "Zr", "Zr", "Zr", "O", "O", "O", "O", "W", "W", "W", "W", "W", "W", "W", "W", "W", "W", "W", "W", "W", "W", "W", "W", "W", "W", "W", "W", "W", "W", "W", "W", "W", "W", "W", "W", "W", "W", "W", "W", "W", "W", "W", "W"], "positions_angstrom": [[-2.002, 6.142, 5.512], [-6.499, 6.141, 5.531], [-3.818, 3.743, 5.502], [-3.817, 0.35, 5.502], [-0.202, 4.5, 5.5], [-0.201, 7.784, 5.501], [-5.771, 2.047, 5.718], [-1.976, 2.047, 5.717], [-7.9, 2.047, 7.051], [-6.089, 4.44, 7.231], [-6.089, 7.843, 7.231], [-3.619, 6.141, 7.321], [-8.147, 0.014, 7.489], [-8.147, 4.08, 7.488], [-4.026, 8.182, 7.489], [-4.026, 4.1, 7.489], [-4.418, 2.047, 7.766], [-1.981, 3.769, 7.832], [-1.981, 0.325, 7.832], [-0.16, 6.141, 7.92], [-6.143, 6.13, 9.512], [-2.177, 6.133, 9.409], [-7.802, 3.773, 9.633], [-7.744, 0.375, 9.649], [-4.394, 4.402, 9.61], [-4.326, 7.808, 9.59], [-1.775, 2.052, 9.679], [-5.914, 2.08, 9.789], [-3.755, 2.033, 11.046], [-1.95, 4.323, 11.037], [-1.873, 7.948, 11.067], [-7.579, 6.17, 11.744], [-3.883, 8.185, 11.571], [-8.11, -0.028, 11.667], [-8.173, 4.184, 11.646], [-3.898, 4.023, 11.635], [-0.441, 2.07, 12.429], [-6.165, 3.556, 11.979], [-5.938, 0.528, 11.98], [-4.427, 6.11, 11.957], [-11.071, 8.889, 14.338], [-10.096, 6.139, 14.253], [-9.255, 11.528, 14.206], [-13.837, 8.849, 14.011], [-12.78, 6.146, 14.013], [-11.903, 11.601, 14.4], [-8.32, 8.988, 14.299], [-15.644, 6.146, 14.092], [-14.484, 11.642, 13.998], [-10.104, 10.253, 16.422], [-9.192, 7.494, 16.365], [-8.245, 4.771, 16.315], [-12.881, 10.237, 16.401], [-11.97, 7.536, 16.344], [-11.009, 4.839, 16.39], [-15.556, 10.268, 16.356], [-14.674, 7.493, 16.301], [-13.769, 4.818, 16.334], [-11.025, 8.886, 18.557], [-10.113, 6.157, 18.557], [-9.202, 11.616, 18.557], [-13.759, 8.886, 18.557], [-12.848, 6.157, 18.557], [-11.936, 11.616, 18.557], [-8.291, 8.886, 18.557], [-15.582, 6.157, 18.557], [-14.671, 11.616, 18.557], [-10.113, 10.251, 20.792], [-9.202, 7.522, 20.792], [-8.291, 4.793, 20.792], [-12.848, 10.251, 20.792], [-11.936, 7.522, 20.792], [-11.025, 4.793, 20.792], [-15.582, 10.251, 20.792], [-14.67, 7.522, 20.792], [-13.759, 4.793, 20.792]]}, "structure_relaxed_by_DFT": {"cell_angstrom": [[0.0, 8.187, 0.0], [-8.203, 0.0, 0.0], [0.0, 0.0, 26.292]], "elements": ["Sr", "Sr", "O", "O", "O", "O", "Sr", "Sr", "O", "O", "O", "O", "Zr", "Zr", "Zr", "Zr", "O", "O", "O", "O", "Sr", "Sr", "O", "O", "O", "O", "Sr", "Sr", "O", "O", "O", "O", "Zr", "Zr", "Zr", "Zr", "O", "O", "O", "O", "W", "W", "W", "W", "W", "W", "W", "W", "W", "W", "W", "W", "W", "W", "W", "W", "W", "W", "W", "W", "W", "W", "W", "W", "W", "W", "W", "W", "W", "W", "W", "W", "W", "W", "W", "W"], "positions_angstrom": [[-2.002, 6.142, 5.512], [-6.499, 6.141, 5.531], [-3.818, 3.743, 5.502], [-3.817, 0.35, 5.502], [-0.202, 4.5, 5.5], [-0.201, 7.784, 5.501], [-5.771, 2.047, 5.718], [-1.976, 2.047, 5.717], [-7.9, 2.047, 7.051], [-6.089, 4.44, 7.231], [-6.089, 7.843, 7.231], [-3.619, 6.141, 7.321], [-8.147, 0.014, 7.489], [-8.147, 4.08, 7.488], [-4.026, 8.182, 7.489], [-4.026, 4.1, 7.489], [-4.418, 2.047, 7.766], [-1.981, 3.769, 7.832], [-1.981, 0.325, 7.832], [-0.16, 6.141, 7.92], [-6.156, 6.129, 9.49], [-2.186, 6.133, 9.41], [-7.804, 3.764, 9.622], [-7.737, 0.368, 9.63], [-4.41, 4.429, 9.594], [-4.344, 7.778, 9.576], [-1.749, 2.056, 9.666], [-5.928, 2.081, 9.762], [-3.767, 2.033, 10.96], [-1.956, 4.313, 11.022], [-1.871, 7.976, 11.053], [-7.595, 6.167, 11.712], [-3.877, 8.214, 11.535], [-8.096, -0.018, 11.647], [-8.176, 4.181, 11.635], [-3.918, 3.994, 11.599], [-0.407, 2.06, 12.392], [-6.166, 3.557, 11.953], [-5.931, 0.53, 11.944], [-4.406, 6.112, 11.954], [-11.051, 8.888, 14.264], [-10.1, 6.15, 14.227], [-9.25, 11.502, 14.156], [-13.811, 8.87, 13.974], [-12.796, 6.176, 13.972], [-11.909, 11.583, 14.344], [-8.319, 8.953, 14.274], [-15.606, 6.135, 14.061], [-14.501, 11.628, 13.985], [-10.098, 10.241, 16.346], [-9.199, 7.474, 16.316], [-8.249, 4.754, 16.262], [-12.874, 10.236, 16.341], [-11.966, 7.548, 16.285], [-11.004, 4.83, 16.313], [-15.554, 10.268, 16.298], [-14.674, 7.504, 16.244], [-13.756, 4.817, 16.279], [-11.023, 8.884, 18.49], [-10.111, 6.154, 18.49], [-9.2, 11.613, 18.49], [-13.757, 8.884, 18.49], [-12.845, 6.154, 18.49], [-11.934, 11.613, 18.49], [-8.288, 8.884, 18.49], [-15.58, 6.154, 18.49], [-14.668, 11.613, 18.49], [-10.111, 10.248, 20.726], [-9.2, 7.519, 20.726], [-8.288, 4.79, 20.726], [-12.845, 10.248, 20.726], [-11.934, 7.519, 20.726], [-11.022, 4.79, 20.726], [-15.58, 10.248, 20.726], [-14.668, 7.519, 20.726], [-13.757, 4.79, 20.726]]}, "notes_on_the_results": {"warnings": ["The ceramic's top, from which the height is taken, is at its highest O, and 0.39 Å above the bare face's. Of the atoms in its outer 1 Å, 4 of 8 O have risen by 0.16 to 0.60 Å, 2 of 4 Zr have risen by 0.13 to 0.14 Å and 3 of 8 O have sunk by 0.22 to 0.43 Å. The rest have kept their heights within 0.1 Å."]}, "run_times": ["search of a film's placings with PET-MAD (76 atoms): 84 s on 16 vCPUs (AMD EPYC).", "r²SCAN+rVV10 relaxation of a slab, 5 runs (36 to 76 atoms): 15 to 343 s each on 16 vCPUs (AMD EPYC).", "r²SCAN+rVV10 levels of a slab (76 atoms): 51 s on 16 vCPUs (Intel Xeon)."]}